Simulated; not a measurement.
{"material": "amorphous SiO₂/largely crystalline HfO₂ with an oxide layer of 50% B and 50% Y", "family": "dipole layers between amorphous silica and largely crystalline hafnia", "design": {"dopant": "B", "codopant": "Y", "share": 50}, "added_cations_1e14_per_cm2": {"B": 3.63, "Y": 3.63}, "method": "Learned potentials made this structure. NEP89 quenched the two films, and PET-MAD relaxed them, and then, with every mass set to 25 u, melted the middle of the stack at 5000 K, held it at 3200 K for 4.5 ps, cooled it to 1400 K in 9 ps and then to 100 K, and relaxed it. r²SCAN at 500 eV (PAW, Γ point, dipole correction) then relaxed it for up to 12 steps, towards 0.12 eV/Å. Atoms tagged 0 stayed where the potentials put them, and those tagged 2 moved as one body. The undoped stacks' and crystalline oxides' values were calculated beforehand in the DFT code, with the same PAW files. A threshold shift is the vacuum step of a blank, which is the same stack with a layer of HfO₂, less this stack's.", "check_against_measurements": "This method missed its check: for six elements, differences between mean shifts were 0.32 V off, where 0.25 was allowed and predicting no change gives 0.44. That supports a large change's direction, and not its size. The other quantities are unchecked. No measured shift was compared for B. Measured with Y alone, in other stacks: −0.14 V for 0.1 nm of its oxide, and −0.22 V for 0.7 nm (Zheng et al., IEEE Transactions on Electron Devices, 2022).", "limits": "There is no silicon channel, gate metal or fixed charge, and the layer was put at the interface by hand. The potentials have no explicit long-range electrostatics. PET-MAD's energies favour large dipoles more than r²SCAN's do, so it probably exaggerates differences between layers. The slab's free faces can set its gap. The melt's height is fixed by an assumed volume for each oxide, which the added thickness mostly repeats.", "note": "This is one small glass. Its step scatters from glass to glass by 0.6 to 1.2 V, depending on the layer, so only the mean of many is a prediction. A state's shares are as the DFT code divides it among the atoms, and another division would give other shares.", "zero_of_the_shifts": "The blank only adds HfO₂ to HfO₂, which should shift nothing, yet its vacuum step lies 0.26 ± 0.05 V from that of the stack with no layer, for an unknown cause. So the zero of these shifts is unsure by about that much, and those from the blank were mostly more negative than the measured ones. This layer's mean shift is negative from the blank and positive from the stack with no layer, so the calculation doesn't show which way it moves a threshold.", "threshold_shift_of_all_cells_V": {"mean": -0.194, "standard_error": 0.08, "cells": 128, "mean_from_the_stack_with_no_layer": 0.071}, "r2SCAN": {"vacuum_step_hafnia_less_silica_eV": -0.085, "slab_gap_eV": 4.001, "highest_filled_state_shares": {"O": 0.95, "Si": 0.0, "Hf": 0.04, "Y": 0.0, "B": 0.0}, "lowest_empty_state_shares": {"O": 0.63, "Si": 0.35, "Hf": 0.0, "Y": 0.01, "B": 0.0}, "threshold_shift_V": -0.921, "largest_force_left_eV_per_angstrom": 0.37, "dopants": {"B": {"effective_coordination_number": 2.94, "oxygen_bond_angstrom": 1.37, "share_of_its_oxygens_on_Si": 0.36, "share_of_its_oxygens_on_Hf": 0.73}, "Y": {"effective_coordination_number": 5.38, "oxygen_bond_angstrom": 2.281, "share_of_its_oxygens_on_Si": 0.52, "share_of_its_oxygens_on_Hf": 0.61}}, "Si_O_Si_bridges": 41, "oxygens_on_one_Si": 14, "O_O_bonds": 0}, "structure_from_the_learned_potentials": {"cell_angstrom": [10.5, 10.5, 29.0], "elements": "O Si O Si O O O O O O Si O Si O O O O Si O Si O O O Si O O Si O O O O Si Si Si O O Si O Si O O O O O O O Si Si Si O Si O Si Si O Si O O O O Si O Si Si O O O O O O Si O O Hf O O Hf Hf Hf Hf O Hf O O Hf O Hf Hf Hf Hf O Hf O O O Hf O O Hf Hf O O O O O O O O O O O Hf Hf O O O O O Hf O Hf Hf O Hf Hf O O O Hf O O O O O O O Hf O O O O O O O O Y O O O B O O O O Y Y Y O B O O B O B", "tags": "01110011101001001010010001100110000011100011000111010000011110111111101121121222211212222111122112211222212212121121222121121112222112111112121111111111111111111111", "positions_angstrom": [[3.092, 1.121, 7.752], [3.078, 8.356, 12.982], [4.968, 5.987, 10.375], [6.005, 0.059, 10.548], [2.183, 6.984, 5.961], [3.866, 6.94, 8.002], [1.7, 2.557, 9.152], [9.897, 8.561, 9.573], [3.124, 2.354, 11.229], [9.058, 6.115, 8.67], [2.953, 0.631, 11.302], [5.565, 9.463, 7.594], [1.804, 0.98, 8.718], [0.09, 6.403, 10.859], [3.583, 2.873, 5.938], [0.832, 9.074, 6.6], [9.303, 1.147, 10.029], [8.568, 6.41, 7.16], [1.935, 0.003, 9.998], [7.041, 9.083, 8.156], [3.903, 4.361, 8.235], [1.668, 7.66, 12.573], [1.005, 6.893, 8.273], [4.42, 4.039, 6.721], [9.868, 6.897, 6.271], [4.293, 7.487, 12.384], [6.01, 0.716, 13.471], [9.535, 0.22, 5.592], [8.294, 2.97, 8.221], [9.512, 2.278, 12.714], [4.414, 0.231, 10.502], [8.001, 0.454, 6.124], [0.483, 0.132, 6.326], [3.167, 1.306, 6.147], [6.786, 10.088, 5.386], [8.024, 4.979, 6.537], [0.612, 2.516, 12.425], [3.683, 4.839, 12.561], [6.577, 4.84, 14.343], [7.524, 7.674, 7.402], [7.779, 2.079, 5.946], [0.487, 0.898, 7.773], [6.789, 9.303, 9.754], [10.439, 5.759, 13.492], [7.997, 10.326, 7.654], [5.934, 3.531, 6.928], [3.774, 6.914, 6.357], [8.116, 1.708, 9.219], [2.179, 3.511, 10.372], [3.049, 9.894, 12.437], [7.532, 3.424, 6.87], [1.208, 3.164, 13.766], [3.947, 5.738, 9.108], [5.308, 9.598, 5.997], [4.627, 8.132, 5.646], [0.841, 7.464, 6.749], [4.285, 0.281, 5.58], [6.643, 1.393, 9.723], [6.535, 10.464, 12.072], [7.392, 1.302, 14.125], [8.971, 1.368, 13.976], [4.343, 5.45, 5.893], [10.265, 7.007, 9.387], [4.731, 5.926, 12.077], [6.098, 5.663, 13.001], [0.814, 3.615, 11.261], [1.235, 1.031, 12.073], [2.638, 5.048, 10.019], [7.986, 4.14, 14.14], [1.712, 0.873, 5.515], [0.258, 6.863, 12.405], [4.943, 1.815, 13.073], [3.758, 3.238, 21.607], [3.949, 10.324, 15.989], [8.156, 2.882, 17.851], [8.958, 8.484, 23.561], [1.342, 4.8, 17.952], [10.255, 3.233, 23.19], [2.344, 8.486, 22.089], [5.007, 3.234, 23.191], [6.479, 10.234, 21.799], [6.695, 1.593, 18.352], [10.193, 8.313, 19.58], [9.007, 6.733, 21.604], [9.002, 10.058, 19.489], [8.958, 1.486, 23.561], [10.255, 6.733, 23.189], [10.256, 10.233, 23.19], [7.592, 1.484, 22.086], [3.602, 6.906, 19.47], [4.9, 8.589, 19.473], [3.916, 3.095, 19.495], [9.097, 5.395, 16.194], [9.007, 10.232, 21.604], [3.709, 8.487, 23.565], [9.957, 4.258, 14.755], [7.676, 10.261, 17.996], [3.709, 4.99, 23.565], [2.343, 4.987, 22.09], [4.845, 4.844, 16.864], [3.187, 3.918, 17.643], [0.899, 4.984, 23.612], [3.709, 1.487, 23.564], [8.958, 4.985, 23.562], [1.23, 6.736, 21.8], [0.505, 2.966, 18.552], [9.009, 3.234, 21.603], [6.152, 8.483, 23.609], [2.69, 1.556, 19.864], [6.48, 3.233, 21.801], [2.809, 4.932, 19.946], [5.006, 10.233, 23.19], [1.132, 8.793, 18.197], [10.258, 5.299, 19.13], [6.151, 1.483, 23.612], [5.388, 10.254, 14.601], [1.229, 3.234, 21.802], [1.23, 10.236, 21.801], [7.593, 4.984, 22.086], [8.073, 1.485, 19.968], [2.342, 1.485, 22.09], [8.881, 6.71, 19.464], [2.101, 6.815, 18.111], [7.592, 8.484, 22.086], [3.899, 10.348, 19.423], [6.746, 5.793, 15.786], [5.245, 1.444, 19.823], [3.758, 10.235, 21.606], [5.006, 6.733, 23.19], [6.479, 6.733, 21.799], [3.758, 6.737, 21.605], [7.881, 4.968, 19.998], [0.676, 9.765, 16.062], [0.9, 8.484, 23.613], [7.683, 8.404, 19.921], [5.166, 0.263, 17.55], [9.197, 3.415, 19.39], [5.513, 3.323, 18.136], [2.883, 1.441, 15.602], [0.9, 1.483, 23.614], [10.332, 7.811, 16.981], [6.151, 4.983, 23.612], [2.72, 10.072, 17.752], [5.058, 6.202, 18.3], [4.582, 8.283, 16.468], [10.262, 10.039, 11.068], [3.204, 8.39, 14.644], [2.446, 8.647, 19.955], [3.795, 6.181, 15.641], [10.328, 8.702, 15.972], [9.437, 10.349, 13.386], [9.468, 8.457, 14.898], [5.324, 3.966, 14.994], [9.72, 1.973, 15.267], [3.494, 3.13, 13.856], [6.312, 8.441, 17.899], [0.879, 1.496, 16.763], [0.101, 0.12, 18.491], [3.877, 7.511, 15.589], [9.735, 8.232, 12.544], [0.879, 4.123, 16.185], [9.52, 9.004, 13.683], [7.818, 6.765, 17.659], [7.957, 5.972, 16.527]]}, "structure_after_r2SCAN": {"cell_angstrom": [10.5, 10.5, 29.0], "elements": "O Si O Si O O O O O O Si O Si O O O O Si O Si O O O Si O O Si O O O O Si Si Si O O Si O Si O O O O O O O Si Si Si O Si O Si Si O Si O O O O Si O Si Si O O O O O O Si O O Hf O O Hf Hf Hf Hf O Hf O O Hf O Hf Hf Hf Hf O Hf O O O Hf O O Hf Hf O O O O O O O O O O O Hf Hf O O O O O Hf O Hf Hf O Hf Hf O O O Hf O O O O O O O Hf O O O O O O O O Y O O O B O O O O Y Y Y O B O O B O B", "tags": "01110011101001001010010001100110000011100011000111010000011110111111101121121222211212222111122112211222212212121121222121121112222112111112121111111111111111111111", "positions_angstrom": [[3.092, 1.121, 7.752], [3.15, 8.517, 12.827], [5.028, 6.04, 10.277], [6.042, 0.101, 10.513], [2.183, 6.984, 5.961], [3.866, 6.94, 8.002], [1.704, 2.57, 9.116], [9.917, 8.598, 9.568], [3.181, 2.476, 11.159], [9.058, 6.115, 8.67], [3.013, 0.752, 11.25], [5.565, 9.463, 7.594], [1.804, 0.98, 8.718], [0.093, 6.446, 10.845], [3.583, 2.873, 5.938], [0.832, 9.074, 6.6], [9.359, 1.142, 10.012], [8.568, 6.41, 7.16], [1.988, 0.023, 9.991], [7.041, 9.083, 8.156], [3.903, 4.361, 8.235], [1.718, 7.91, 12.321], [1.005, 6.893, 8.273], [4.42, 4.039, 6.721], [9.868, 6.897, 6.271], [4.358, 7.651, 12.214], [6.136, 0.811, 13.39], [9.535, 0.22, 5.592], [8.294, 2.97, 8.221], [9.571, 2.288, 12.612], [4.463, 0.336, 10.442], [8.001, 0.454, 6.124], [0.483, 0.132, 6.326], [3.167, 1.306, 6.147], [6.786, 10.088, 5.386], [8.024, 4.979, 6.537], [0.653, 2.599, 12.359], [3.751, 5.037, 12.464], [6.712, 5.017, 14.098], [7.524, 7.674, 7.402], [7.779, 2.079, 5.946], [0.487, 0.898, 7.773], [6.781, 9.308, 9.744], [10.693, 5.928, 13.472], [7.997, 10.326, 7.654], [5.934, 3.531, 6.928], [3.774, 6.914, 6.357], [8.169, 1.722, 9.229], [2.178, 3.565, 10.302], [3.17, 10.073, 12.398], [7.532, 3.424, 6.87], [1.267, 3.304, 13.653], [3.947, 5.738, 9.108], [5.308, 9.598, 5.997], [4.627, 8.132, 5.646], [0.841, 7.464, 6.749], [4.285, 0.281, 5.58], [6.688, 1.413, 9.684], [6.644, 10.534, 12.009], [7.492, 1.425, 14.079], [9.078, 1.463, 13.943], [4.343, 5.45, 5.893], [10.258, 7.037, 9.375], [4.814, 6.086, 11.956], [6.233, 5.836, 12.761], [0.809, 3.674, 11.168], [1.325, 1.132, 12.008], [2.631, 5.108, 9.98], [8.13, 4.326, 13.916], [1.712, 0.873, 5.515], [0.354, 7.001, 12.338], [5.071, 1.905, 12.966], [3.918, 3.714, 21.226], [3.977, 10.562, 15.73], [8.317, 3.317, 17.476], [9.118, 8.96, 23.18], [1.537, 5.194, 17.784], [10.415, 3.709, 22.809], [2.504, 8.962, 21.708], [5.167, 3.71, 22.81], [6.638, 10.71, 21.418], [6.875, 1.995, 17.962], [10.4, 8.866, 19.48], [9.167, 7.209, 21.223], [9.145, 10.519, 19.128], [9.118, 1.962, 23.18], [10.415, 7.209, 22.808], [10.416, 10.709, 22.809], [7.752, 1.96, 21.705], [3.778, 7.342, 19.099], [5.074, 9.002, 19.115], [4.129, 3.498, 19.161], [9.176, 5.731, 15.96], [9.167, 10.708, 21.223], [3.869, 8.963, 23.184], [10.058, 4.448, 14.659], [7.825, 10.7, 17.592], [3.868, 5.466, 23.184], [2.502, 5.463, 21.709], [4.985, 5.154, 16.558], [3.322, 4.177, 17.325], [1.059, 5.46, 23.231], [3.868, 1.963, 23.183], [9.118, 5.461, 23.181], [1.39, 7.212, 21.42], [0.659, 3.386, 18.417], [9.168, 3.71, 21.222], [6.312, 8.959, 23.228], [2.866, 2.001, 19.483], [6.64, 3.709, 21.42], [2.922, 5.365, 19.557], [5.166, 10.709, 22.81], [1.251, 9.168, 17.977], [10.43, 5.743, 18.84], [6.311, 1.959, 23.231], [5.536, 10.297, 14.48], [1.389, 3.71, 21.421], [1.39, 10.712, 21.42], [7.753, 5.46, 21.705], [8.222, 1.941, 19.582], [2.502, 1.961, 21.709], [9.099, 7.231, 19.018], [2.199, 7.23, 17.791], [7.752, 8.96, 21.705], [4.066, 10.772, 19.068], [6.833, 6.039, 15.465], [5.428, 1.842, 19.452], [3.918, 10.711, 21.225], [5.166, 7.209, 22.809], [6.638, 7.209, 21.418], [3.918, 7.213, 21.224], [8.046, 5.485, 19.612], [0.904, 9.452, 15.823], [1.06, 8.96, 23.232], [7.844, 8.872, 19.489], [5.259, 0.594, 17.213], [9.295, 3.906, 19.057], [5.703, 3.702, 17.792], [3.011, 1.723, 15.299], [1.06, 1.959, 23.233], [10.073, 8.123, 17.167], [6.311, 5.459, 23.231], [2.756, 10.566, 17.452], [5.161, 6.463, 18.025], [4.49, 8.535, 16.378], [10.348, 10.069, 11.09], [3.25, 8.587, 14.46], [2.637, 9.104, 19.589], [3.835, 6.421, 15.404], [10.283, 8.702, 15.944], [9.52, 10.412, 13.406], [9.342, 8.536, 14.918], [5.458, 4.156, 14.733], [9.862, 2.128, 15.176], [3.602, 3.268, 13.673], [6.47, 8.902, 17.528], [1.154, 2.005, 16.664], [0.189, 0.514, 18.019], [3.874, 7.752, 15.44], [9.766, 8.295, 12.563], [0.976, 4.363, 16.058], [9.522, 9.067, 13.7], [7.778, 7.093, 17.331], [8.005, 6.288, 16.251]]}, "run_times": ["melt and quench of 2 cells with the learned potential PET-MAD, 64 runs (164 atoms): 2,114 to 5,485 s each on 4 vCPUs (AMD EPYC, Intel Xeon).", "r²SCAN relaxation, 128 runs (164 atoms): 118 to 1,173 s each on 16 vCPUs (AMD EPYC, Intel Xeon).", "HSE06 single point, 4 runs (164 atoms): 602 to 1,145 s each on 16 vCPUs (Intel Xeon)."]}